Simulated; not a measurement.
{"formula": "Co2F5", "space_group": "P-1", "property": "magnetic ordering temperature, exchange couplings and magnons", "method": {"name": "r²SCAN+U (U = 2.3 eV on Co) fit to collinear orders' energies, with a classical Monte Carlo", "program": "The DFT code and UppASD 6.0.2", "known_error": "On oxides and fluorides with a U it was mostly too low, and came within a quarter of the measured ordering temperature for 7 of 9 in our first test but only 1 of 11 in a second, where it gave 0.1 to 2 times the measured one, and it was far too high for a ferromagnetic iodide."}, "notes": ["The couplings are from the energies of collinear orders, with the relaxed crystal held. 27 runs were made, in cells of up to 28 atoms. The k-meshes have 60 to 120 points.", "In a ferrimagnet the Curie–Weiss temperature describes only the susceptibility far above the transition, and says little about the transition itself.", "The Curie–Weiss temperature is much rougher than an ordering temperature, and can have the wrong sign where couplings compete.", "A coupling's neighbours are the number of such pairs that an atom of its first site has, on average.", "With a U the couplings and magnons may still be too strong. Classical spins order too low, which can hide that in the temperature.", "An element's sites are numbered as they come in the structure.", "The remaining notes are on the crystal's structure and ground state.", "In our tests on five chlorides and bromides, the gap in r²SCAN with a U was up to 1.5 eV too narrow. We have tested no fluoride, whose gap may be several eV too narrow.", "r²SCAN+U can choose the wrong magnetic order, or give one to a crystal that really has none.", "With a U, an order of the d orbitals can distort a crystal far more than it really does."], "structure": {"cell": {"a": 4.774, "b": 5.493, "c": 6.722, "alpha": 102.73, "beta": 109.42, "gamma": 90.4}, "sites": [["Co", "2i", 0.1004, 0.2168, 0.2172], ["Co", "2i", 0.3912, 0.2882, 0.7823], ["F", "2i", 0.0186, 0.4656, 0.7177], ["F", "2i", 0.1618, 0.9583, 0.7073], ["F", "2i", 0.2183, 0.8801, 0.0916], ["F", "2i", 0.3652, 0.3654, 0.0954], ["F", "2i", 0.4027, 0.2457, 0.4873]], "relaxed_in": "r²SCAN+U (U = 2.3 eV on Co)", "starting_structure": "a calculated one from the Alexandria database"}, "values": {"curie_temperature_K": 116, "mean_field_temperature_K": 191, "curie_weiss_temperature_K": -204, "model_keeps_the_order": true, "magnon_bandwidth_meV": 35, "spin_wave_stiffness_meV_Å2": 285, "exchange_stiffness_pJ_per_m": 1.4, "mean_spins_with_what_they_induce_μB": {"Co1": 4.0, "Co2": 3.0}, "chief_couplings": [{"pair": "Co2–Co2", "distance_Å": 3.16, "neighbours": 1, "spins": "parallel", "J_meV": -0.8}, {"pair": "Co2–Co2", "distance_Å": 4.85, "neighbours": 1, "spins": "parallel", "J_meV": -0.6}, {"pair": "Co1–Co1", "distance_Å": 3.19, "neighbours": 1, "spins": "parallel", "J_meV": -2.0}, {"pair": "Co1–Co1", "distance_Å": 4.72, "neighbours": 1, "spins": "parallel", "J_meV": -0.7}, {"pair": "Co1–Co1", "distance_Å": 4.77, "neighbours": 2, "spins": "parallel", "J_meV": -0.4}, {"pair": "Co1–Co2", "distance_Å": 3.51, "neighbours": 1, "spins": "opposed", "J_meV": -3.9}, {"pair": "Co1–Co2", "distance_Å": 3.6, "neighbours": 1, "spins": "opposed", "J_meV": -20.6}, {"pair": "Co1–Co2", "distance_Å": 3.63, "neighbours": 1, "spins": "opposed", "J_meV": -12.1}, {"pair": "Co1–Co2", "distance_Å": 3.63, "neighbours": 1, "spins": "opposed", "J_meV": -4.6}, {"pair": "Co1–Co2", "distance_Å": 3.7, "neighbours": 1, "spins": "opposed", "J_meV": -1.0}, {"pair": "Co1–Co2", "distance_Å": 3.72, "neighbours": 1, "spins": "opposed", "J_meV": -6.3}, {"pair": "Co1–Co2", "distance_Å": 3.76, "neighbours": 1, "spins": "opposed", "J_meV": -3.4}]}, "ground_state": {"method": "r²SCAN+U", "program": "dft", "energy_above_hull_meV_per_atom": 28, "magnetic_order": "ferrimagnetic"}, "notes_on_the_results": {"notes": ["They are fitted to E = −Σ J e·e over pairs of unit vectors, so a positive J favours parallel spins. There are 16 couplings, out to 4.8 Å, which take in those of longer bonds. Of the couplings, 4 are too small to tell from none, and taken as none. The fit misses the energies by 0.22 meV per spin, where those energies span 52 meV per spin.", "All of one atom's couplings add up to: Co1 +48.4, Co2 +50.5 meV. In such a sum each counts as positive where it favours this order. In the model, parallel spins lie 52 meV per spin above this order, with the structure held.", "In the model this order is stable against every small turn, so no spiral, canting or other order lies lower.", "The magnons are from linear spin-wave theory without anisotropy. Their stiffness is the geometric mean of three principal values that run from 160 to 520 meV Å².", "With the same couplings, quantum spins that all had one S would have mean-field and Curie–Weiss temperatures (S + 1)/S times as large as these classical ones. But the model's moments differ in size, and if the real spins do too, no such factor holds.", "The remaining notes are on the crystal's structure and ground state.", "The crystal's relaxation began in space group C2/c with 14 atoms in the primitive cell, and didn't keep that symmetry."]}, "run_times": {"this_property": ["r²SCAN+U single point, 27 runs (spin-polarised): from 7 s (14 atoms, 120 k-points) to 67 s (28 atoms, 72 k-points) on 16 vCPUs, summing to 13 min.", "UppASD, classical Heisenberg Monte Carlo temperature scan with the model's ground state and spin waves (4 spins and 20 couplings per cell, supercells of some thousands of spins): 14 s on 16 vCPUs (Intel Xeon).", "Together these used 3.6 vCPU-hours."]}}